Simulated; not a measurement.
{"formula": "LiTa2Ru3", "space_group": "P4/mmm", "property": "Mössbauer parameters", "of": {"nucleus": "99Ru"}, "method": {"name": "r²SCAN", "program": "dft", "known_error": "In our tests its isomer shifts missed 11 measured ones by 0.06 mm/s on average, of a range of 1.9."}, "notes": ["The parameters are for atoms at rest. Velocities are for the γ ray of 89.4 keV. The coupling is eQVzz, for the excited level's tabulated quadrupole moment Q of +231 mb (Stone, IAEA, INDC(NDS)-0833, 2021). A site's number counts its element's sites in the structure's order.", "The isomer shift is against Ru metal, from the density at the nucleus by a straight line that is fitted to the measured shifts of 11 sites. Four of those are complex ions, which we calculated in salts of our own choice. We haven't compared this nucleus's calculated couplings with measured ones.", "Spin–orbit coupling is left out, which can move the gradients at and beside Ta. In our tests it moved some heavy elements' by next to nothing, and Bi's in Bi₂Se₃ by over half."], "values": {"sites": {"Ru1": {"isomer_shift_mm_per_s": -0.04, "quadrupole_coupling_mm_per_s": -0.28, "Vzz_1e21_V_per_m2": -3.61, "asymmetry": 0, "Vzz_axis": "along c (towards a neighbouring Ru)"}, "Ru2": {"isomer_shift_mm_per_s": -0.05, "quadrupole_coupling_mm_per_s": -0.4, "Vzz_1e21_V_per_m2": -5.17, "asymmetry": 0, "Vzz_axis": "along c (towards a neighbouring Ru)"}}, "mean_isomer_shift_mm_per_s": -0.05}, "structure": {"cell": {"a": 3.13, "c": 8.982}, "sites": [["Li", "1a", 0, 0, 0], ["Ta", "2g", 0, 0, 0.3148], ["Ru", "1d", 0.5, 0.5, 0.5], ["Ru", "2h", 0.5, 0.5, 0.1589]], "relaxed_in": "r²SCAN", "starting_structure": "a guess, made by putting other elements into another crystal's structure, and relaxing or resizing it with learned potentials"}, "ground_state": {"method": "r²SCAN", "program": "dft", "energy_above_hull_meV_per_atom": 0, "magnetic_order": "none"}, "notes_on_the_results": {"notes": ["At Ru1, a coarser mesh of k-points changes the quadrupole coupling by 0.02 mm/s.", "At Ru2, a coarser mesh of k-points changes the quadrupole coupling by 0.02 mm/s.", "By Löwdin's projections, Ru1's d orbitals hold 7.35 electrons, and dxy + dx²−y² − (dxz + dyz)/2 − dz² is 0.00, with z along the axis of Vzz; Ru2's d orbitals hold 7.46 electrons, and dxy + dx²−y² − (dxz + dyz)/2 − dz² is −0.07, with z along the axis of Vzz. These counts move charge from anions to cations, so they compare only between sites with like neighbours, and to about 0.03 electron. A positive imbalance makes Vzz more positive, but uneven p orbitals, which aren't counted, often outweigh it."]}, "run_times": {"this_property": ["r²SCAN single point with electric field gradients (6 atoms, 4,332 k-points): 15 s on 16 vCPUs (Intel Xeon).", "r²SCAN single point with electric field gradients (6 atoms, 2,000 k-points): 25 s on 4 vCPUs (Intel Xeon).", "r²SCAN single point (6 atoms, 968 k-points): 20 s on 4 vCPUs (Intel Xeon).", "Together these used 7.0 vCPU-minutes."]}}